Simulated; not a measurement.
{"formula": "Ba3Cr2S6", "space_group": "R-3c", "property": "band gap", "method": {"name": "HSE06, without phonons or spin–orbit coupling", "program": "dft", "known_error": "In our tests on 44 magnetic insulators of 3d metals, HSE06 missed the measured gap, mostly an edge of absorption, by 0.7 eV on average, and was usually too wide."}, "notes": ["The least direct gap is taken within one spin.", "HSE06's band edges were sought on its k-mesh, at points where the ground state's bands lie at or near their edges, and where its own levels pointed to a narrower gap. So a place that symmetry doesn't fix is usually taken from those bands, and is only rough.", "HSE06 can open a false gap in a magnetic chalcogenide, pnictide or intermetallic compound of V, Cr, Fe, Co or Ni that is really a metal, or make a real gap far too wide: in one of our tests three times the measured one.", "Coordinates of k are in the reciprocal axes of the conventional cell.", "The remaining notes are on the crystal's structure and ground state.", "The measured crystal that matches it was made under high pressure, and may be only metastable at normal pressure.", "r²SCAN can choose the wrong magnetic order, or give one to a crystal that really has none."], "values": {"band_gap_eV": 2.11, "gap_type": "indirect", "valence_top_at": "Γ", "conduction_bottom_at": "near k = (0, 0.81, 0.36)", "least_direct_gap_eV": 2.18, "least_direct_gap_at": "Γ"}, "structure": {"cell": {"a": 11.91, "c": 12.81}, "sites": [["Ba", "18e", 0.3854, 0, 0.25], ["Cr", "6a", 0, 0, 0.25], ["Cr", "6b", 0, 0, 0], ["S", "36f", 0.0321, 0.1708, 0.3784]], "relaxed_in": "r²SCAN", "starting_structure": "a measured one from the Crystallography Open Database"}, "ground_state": {"method": "r²SCAN", "program": "dft", "energy_above_hull_meV_per_atom": 26, "band_gap_eV": 1.29, "magnetic_order": "ferrimagnetic"}, "notes_on_the_results": {"notes": ["Both edges belong to the spin of the positive moments."]}, "run_times": {"this_property": ["HSE06 single point with band energies (22 atoms, 3×3×3 k-mesh, bands at 1 k-point, spin-polarised): 73 s on 16 vCPUs (AMD EPYC)."]}}